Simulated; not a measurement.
{"formula": "Ba6Pt2Cu", "space_group": "C2/m", "property": "Bader charges", "method": {"name": "r²SCAN+rVV10, with Bader's analysis of the density", "program": "our DFT code", "known_error": "In our tests on over 100 crystals, our DFT code's and VASP's mean charges of an element differed by 0.01 e in the median, and by about 0.3 e at most, in perchlorates, where our DFT code's match a calculation with all the electrons."}, "notes": ["Sites are numbered by element in the order of the structure's list, and are given only where an element's atoms differ by 0.05 e or more.", "A Bader charge is not an oxidation state: in a salt it's usually smaller, and in an alloy it also counts how the atoms share the space.", "Our own script averages the atoms' charges, and gives any maximum of the density on a bond between two like atoms of a non-metal or metalloid to those atoms.", "Electrons between the atoms, as in an electride, count as an atom's unless the density has a maximum there.", "The values leave out spin–orbit coupling."], "caution": "The crystal's structure or ground state is in some doubt; see the notes after the results.", "structure": {"cell": {"a": 19.899, "b": 4.574, "c": 9.099, "beta": 102.68}, "sites": [["Ba", "4i", 0.165, 0, 0.0991], ["Ba", "4i", 0.1725, 0, 0.5695], ["Ba", "4i", 0.4922, 0, 0.7515], ["Pt", "4i", 0.3337, 0, 0.6689], ["Cu", "2a", 0, 0, 0]], "relaxed_in": "r²SCAN+rVV10", "starting_structure": "a calculated one from the Alexandria database"}, "values": {"mean_charges_e": {"Ba": 0.83, "Pt": -1.8, "Cu": -1.35}, "charges_of_unlike_sites_e": {"Ba1": 0.83, "Ba2": 0.88, "Ba3": 0.77}, "mean_basin_volumes_Å3": {"Ba": 45.9, "Pt": 43.9, "Cu": 41.0}}, "ground_state": {"method": "r²SCAN+rVV10", "program": "our DFT code", "energy_above_hull_meV_per_atom": 56, "magnetic_order": "none"}, "notes_on_the_results": {"notes": ["The remaining notes are on the crystal's structure and ground state.", "No moments are counted, by the atomic spheres and the net moment, but the run that gives the ground state's energy is spin-polarised, which the real crystal may not be. Its spin density's absolute value adds up to 0.15 μB per atom. Other results here may be for a state without spin."]}, "run_times": {"this_property": ["Our DFT code, r²SCAN+rVV10 single point with Bader charges (9 atoms, 240 k-points, spin-polarised): 3.3 min on 16 vCPUs (AMD EPYC)."]}}